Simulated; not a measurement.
{"formula": "AlSbSe4", "space_group": "C2/m", "property": "Bader charges", "method": {"name": "r²SCAN+rVV10, with Bader's analysis of the density", "program": "our DFT code", "known_error": "In our tests on over 100 crystals, our DFT code's and VASP's mean charges of an element differed by 0.01 e in the median, and by about 0.3 e at most, in perchlorates, where our DFT code's match a calculation with all the electrons."}, "notes": ["Sites are numbered by element in the order of the structure's list, and are given only where an element's atoms differ by 0.05 e or more.", "A Bader charge is not an oxidation state: in a salt it's usually smaller, and in an alloy it also counts how the atoms share the space.", "Our own script averages the atoms' charges, and gives any maximum of the density on a bond between two like atoms of a non-metal or metalloid to those atoms.", "Electrons between the atoms, as in an electride, count as an atom's unless the density has a maximum there.", "The values leave out spin–orbit coupling."], "values": {"mean_charges_e": {"Al": 2.23, "Sb": 1.26, "Se": -0.87}, "charges_of_unlike_sites_e": {"Se1": -0.76, "Se2": -0.99}, "mean_basin_volumes_Å3": {"Al": 5.5, "Sb": 17.6, "Se": 31.0}}, "structure": {"cell": {"a": 12.52, "b": 3.715, "c": 6.394, "beta": 98.63}, "sites": [["Al", "2a", 0, 0, 0], ["Sb", "2d", 0, 0.5, 0.5], ["Se", "4i", 0.1267, 0, 0.3561], ["Se", "4i", 0.3807, 0, 0.1222]], "relaxed_in": "r²SCAN+rVV10", "starting_structure": "a calculated one from the Alexandria database"}, "ground_state": {"method": "r²SCAN+rVV10", "program": "our DFT code", "energy_above_hull_meV_per_atom": 67, "magnetic_order": "none"}, "run_times": {"this_property": ["Our DFT code, r²SCAN+rVV10 single point with Bader charges (6 atoms, 640 k-points): 9 s on 16 vCPUs (AMD EPYC)."]}}